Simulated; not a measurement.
{"material": "amorphous SiO₂/largely crystalline HfO₂ with an oxide layer of 50% La and 50% Pm", "family": "dipole layers between amorphous silica and largely crystalline hafnia", "design": {"dopant": "La", "codopant": "Pm", "share": 50}, "added_cations_1e14_per_cm2": {"La": 3.63, "Pm": 3.63}, "method": "Learned potentials made this structure. NEP89 quenched the two films, and PET-MAD relaxed them, and then, with every mass set to 25 u, melted the middle of the stack at 5000 K, held it at 3200 K for 4.5 ps, cooled it to 1400 K in 9 ps and then to 100 K, and relaxed it. r²SCAN in our DFT code at 500 eV (PAW, Γ point, dipole correction) then relaxed it for up to 12 steps, towards 0.12 eV/Å. Atoms tagged 0 stayed where the potentials put them, and those tagged 2 moved as one body. The undoped stacks' and crystalline oxides' values were calculated beforehand in our DFT code, with the same PAW files. A threshold shift is the vacuum step of a blank, which is the same stack with a layer of HfO₂, less this stack's. The learned potential is poor for open 4f shells, so it melted La in place of Pm, and only the DFT relaxation tells the two apart. There Pm is trivalent, with its 4f electrons held in the core, so their levels are left out of the gap.", "check_against_measurements": "This method missed its check: for six elements, differences between mean shifts were 0.32 V off, where 0.25 was allowed and predicting no change gives 0.44. That supports a large change's direction, and not its size. The other quantities are unchecked. No measured shift was compared for Pm.", "limits": "There is no silicon channel, gate metal or fixed charge, and the layer was put at the interface by hand. The potentials have no explicit long-range electrostatics. PET-MAD's energies favour large dipoles more than r²SCAN's do, so it probably exaggerates differences between layers. The slab's free faces can set its gap. The melt's height is fixed by an assumed volume for each oxide, which the added thickness mostly repeats.", "note": "This is one small glass. Its step scatters from glass to glass by 0.6 to 1.2 V, depending on the layer, so only the mean of many is a prediction. A state's shares are as our DFT code divides it among the atoms, and another division would give other shares.", "caution": "Some of these results are doubtful; see the notes after them.", "zero_of_the_shifts": "The blank only adds HfO₂ to HfO₂, which should shift nothing, yet its vacuum step lies 0.26 ± 0.05 V from that of the stack with no layer, for an unknown cause. So the zero of these shifts is unsure by about that much, and those from the blank were mostly more negative than the measured ones.", "threshold_shift_of_all_cells_V": {"mean": -0.675, "standard_error": 0.064, "cells": 128, "mean_from_the_stack_with_no_layer": -0.411}, "r2SCAN": {"vacuum_step_hafnia_less_silica_eV": -0.301, "slab_gap_eV": 3.501, "highest_filled_state_shares": {"Si": 0.0, "O": 0.95, "Hf": 0.05, "Pm": 0.0, "La": 0.0}, "lowest_empty_state_shares": {"Si": 0.0, "O": 0.39, "Hf": 0.61, "Pm": 0.0, "La": 0.0}, "threshold_shift_V": -0.86, "largest_force_left_eV_per_angstrom": 0.259, "dopants": {"La": {"effective_coordination_number": 5.55, "oxygen_bond_angstrom": 2.438, "share_of_its_oxygens_on_Si": 0.33, "share_of_its_oxygens_on_Hf": 0.83}, "Pm": {"effective_coordination_number": 5.59, "oxygen_bond_angstrom": 2.362, "share_of_its_oxygens_on_Si": 0.55, "share_of_its_oxygens_on_Hf": 0.55}}, "Si_O_Si_bridges": 40, "oxygens_on_one_Si": 16, "O_O_bonds": 0}, "structure_from_the_learned_potentials": {"cell_angstrom": [10.5, 10.5, 30.0], "elements": "Si Si O O Si O Si O Si Si O O O O O O Si O O Si O O Si O O O O O Si O O O O Si O O Si Si O O Si O Si Si O O Si Si O O O O O O Si O O O O O O O Si O O Si O Si Si O O Si O O O O O O Hf O Hf O O O Hf O O O O O O O Hf O O Hf O O O Hf O Hf Hf Hf Hf O Hf O Hf Hf O Hf O O O O O Hf O O Hf Hf O O Hf Hf O O O O O O O O O Hf Hf O O O Hf O Hf Hf O O O O O Pm La O O Pm O La La Pm O O La O O Pm", "tags": "01010000111000011101111001001111111001100001110001010110001110011110111022211112211121111122122211112122122121122121211221212111121112221121111211111111111111111111", "positions_angstrom": [[4.026, 0.804, 6.255], [8.809, 4.51, 10.622], [7.85, 9.579, 5.409], [8.02, 5.863, 10.098], [6.425, 9.243, 6.167], [7.815, 1.216, 8.623], [9.622, 6.257, 6.084], [5.628, 2.714, 8.902], [4.796, 8.04, 10.623], [2.732, 2.523, 10.914], [3.005, 10.379, 14.014], [0.784, 2.546, 5.564], [5.471, 4.987, 5.615], [0.204, 5.222, 5.384], [9.85, 6.064, 7.703], [6.225, 7.625, 9.9], [6.951, 2.115, 9.64], [1.845, 9.556, 9.16], [6.724, 6.075, 7.676], [6.658, 6.202, 9.266], [10.278, 4.55, 9.881], [3.485, 3.788, 10.258], [4.31, 0.66, 14.431], [9.876, 7.841, 5.737], [8.093, 5.905, 5.575], [4.868, 9.647, 10.845], [2.8, 4.302, 5.503], [1.184, 4.244, 7.577], [1.172, 8.434, 15.185], [6.448, 1.293, 10.952], [1.355, 6.613, 9.087], [1.998, 1.715, 9.69], [7.07, 1.859, 14.801], [4.677, 4.004, 9.186], [5.557, 5.172, 9.814], [3.598, 0.368, 7.788], [8.024, 10.09, 8.532], [2.024, 8.01, 9.671], [4.717, 7.182, 11.962], [4.524, 2.376, 6.099], [1.084, 0.961, 5.867], [5.212, 10.276, 5.783], [9.383, 9.387, 5.979], [8.698, 9.315, 11.566], [9.485, 7.836, 11.756], [3.832, 1.449, 11.449], [1.238, 4.073, 5.965], [2.177, 0.593, 8.577], [4.113, 4.438, 7.756], [4.168, 2.196, 14.866], [6.049, 7.687, 5.768], [3.614, 7.712, 9.577], [2.629, 0.649, 5.386], [8.307, 9.493, 9.995], [8.508, 4.107, 16.654], [6.734, 9.429, 7.769], [9.28, 9.691, 7.584], [1.032, 0.646, 7.455], [7.966, 3.271, 10.053], [1.714, 2.822, 12.098], [1.542, 8.204, 11.217], [10.432, 10.447, 5.286], [4.257, 4.004, 6.198], [9.562, 0.014, 12.138], [8.747, 4.452, 12.239], [0.521, 7.508, 12.274], [7.387, 9.055, 12.488], [0.467, 5.274, 8.597], [5.16, 0.531, 11.591], [0.234, 7.311, 15.971], [5.66, 6.8, 14.393], [6.55, 6.152, 6.082], [5.556, 9.812, 23.902], [8.021, 8.393, 22.56], [3.006, 9.936, 24.016], [5.722, 4.175, 15.244], [6.792, 10.138, 20.227], [0.301, 1.26, 21.986], [5.444, 1.258, 19.61], [0.029, 9.963, 24.059], [9.857, 1.389, 23.706], [7.557, 8.328, 18.418], [0.255, 8.196, 21.942], [3.884, 5.558, 17.042], [9.624, 4.726, 23.573], [8.921, 4.094, 19.626], [0.244, 4.826, 21.89], [2.652, 7.845, 15.467], [9.972, 9.155, 18.403], [1.671, 6.38, 20.326], [3.117, 6.593, 23.943], [8.045, 4.541, 22.389], [10.479, 1.239, 16.354], [0.621, 3.052, 23.852], [8.49, 6.418, 24.034], [6.777, 9.997, 22.333], [7.885, 8.014, 15.786], [6.536, 0.915, 17.932], [5.513, 5.094, 21.877], [2.062, 6.162, 16.702], [5.585, 1.337, 22.097], [6.048, 7.877, 19.668], [4.26, 8.275, 23.454], [1.95, 3.048, 22.327], [9.155, 7.556, 17.28], [2.773, 8.302, 22.04], [1.662, 9.999, 22.409], [9.343, 1.159, 19.427], [4.312, 1.089, 23.706], [0.75, 1.273, 19.71], [5.491, 8.281, 21.683], [9.682, 8.068, 23.611], [0.43, 6.478, 23.915], [1.388, 9.986, 20.332], [2.851, 4.84, 22.099], [0.903, 9.93, 15.708], [5.838, 1.779, 24.714], [7.087, 4.641, 20.045], [8.512, 5.646, 17.192], [8.708, 2.998, 24.415], [6.986, 6.367, 22.516], [7.026, 3.599, 13.887], [8.096, 0.908, 22.985], [1.538, 3.096, 20.248], [4.38, 4.976, 23.608], [0.214, 4.912, 19.723], [1.44, 4.848, 18.112], [4.905, 8.211, 18.117], [9.964, 6.687, 19.071], [3.537, 3.053, 23.777], [1.339, 1.165, 17.831], [8.501, 4.418, 14.98], [3.876, 0.206, 19.44], [5.609, 6.805, 23.89], [2.79, 1.184, 22.185], [1.744, 6.503, 22.345], [8.195, 10.345, 18.522], [2.004, 7.88, 18.095], [6.069, 4.332, 24.394], [5.759, 3.183, 20.111], [5.656, 2.327, 16.408], [7.473, 6.601, 20.604], [0.808, 8.123, 19.612], [6.898, 2.846, 23.475], [0.27, 1.862, 14.491], [0.726, 8.463, 13.603], [5.124, 0.056, 15.742], [5.881, 4.546, 12.595], [7.12, 3.559, 17.288], [7.006, 6.72, 12.572], [3.714, 4.409, 19.082], [5.411, 0.41, 13.184], [1.967, 5.054, 15.027], [7.333, 9.986, 14.753], [0.842, 5.995, 12.531], [4.0, 5.434, 13.707], [3.318, 9.764, 17.445], [1.163, 0.49, 12.902], [8.775, 0.245, 16.579], [5.757, 5.821, 19.023], [0.272, 4.162, 13.823], [4.422, 2.477, 17.973], [9.775, 3.125, 16.801], [6.027, 6.426, 16.601]]}, "structure_after_r2SCAN": {"cell_angstrom": [10.5, 10.5, 30.0], "elements": "Si Si O O Si O Si O Si Si O O O O O O Si O O Si O O Si O O O O O Si O O O O Si O O Si Si O O Si O Si Si O O Si Si O O O O O O Si O O O O O O O Si O O Si O Si Si O O Si O O O O O O Hf O Hf O O O Hf O O O O O O O Hf O O Hf O O O Hf O Hf Hf Hf Hf O Hf O Hf Hf O Hf O O O O O Hf O O Hf Hf O O Hf Hf O O O O O O O O O Hf Hf O O O Hf O Hf Hf O O O O O Pm La O O Pm O La La Pm O O La O O Pm", "tags": "01010000111000011101111001001111111001100001110001010110001110011110111022211112211121111122122211112122122121122121211221212111121112221121111211111111111111111111", "positions_angstrom": [[4.026, 0.804, 6.255], [8.873, 4.475, 10.645], [7.85, 9.579, 5.409], [8.052, 5.836, 10.164], [6.425, 9.243, 6.167], [7.815, 1.216, 8.623], [9.622, 6.257, 6.084], [5.628, 2.714, 8.902], [4.846, 8.037, 10.59], [2.795, 2.452, 10.926], [3.177, 11.007, 14.436], [0.784, 2.546, 5.564], [5.471, 4.987, 5.615], [0.204, 5.222, 5.384], [9.85, 6.064, 7.703], [6.301, 7.616, 9.898], [6.968, 2.134, 9.628], [1.877, 9.522, 9.076], [6.724, 6.075, 7.676], [6.706, 6.172, 9.281], [10.314, 4.534, 9.869], [3.522, 3.735, 10.274], [4.635, 1.098, 14.452], [9.876, 7.841, 5.737], [8.093, 5.905, 5.575], [4.972, 9.641, 10.841], [2.8, 4.302, 5.503], [1.184, 4.244, 7.577], [1.376, 8.581, 15.077], [6.497, 1.318, 10.945], [1.405, 6.596, 9.03], [2.029, 1.694, 9.703], [7.523, 2.037, 14.688], [4.687, 4.003, 9.187], [5.574, 5.167, 9.814], [3.598, 0.368, 7.788], [8.024, 10.09, 8.532], [2.1, 7.991, 9.593], [4.816, 7.218, 11.948], [4.524, 2.376, 6.099], [1.084, 0.961, 5.867], [5.212, 10.276, 5.783], [9.383, 9.387, 5.979], [8.891, 9.495, 11.55], [9.595, 7.98, 11.69], [3.885, 1.379, 11.47], [1.238, 4.073, 5.965], [2.177, 0.593, 8.577], [4.113, 4.438, 7.756], [4.778, 2.686, 14.668], [6.049, 7.687, 5.768], [3.699, 7.715, 9.505], [2.629, 0.649, 5.386], [8.32, 9.561, 10.018], [9.01, 4.309, 16.669], [6.734, 9.429, 7.769], [9.28, 9.691, 7.584], [1.032, 0.646, 7.455], [7.983, 3.289, 10.036], [1.815, 2.732, 12.143], [1.693, 8.187, 11.142], [10.432, 10.447, 5.286], [4.257, 4.004, 6.198], [9.896, 0.14, 11.98], [8.988, 4.3, 12.243], [0.617, 7.607, 12.191], [7.65, 9.312, 12.589], [0.467, 5.274, 8.597], [5.254, 0.519, 11.6], [0.563, 7.399, 15.89], [6.031, 7.09, 14.356], [6.55, 6.152, 6.082], [6.084, 9.911, 23.758], [8.55, 8.492, 22.415], [3.535, 10.035, 23.871], [6.434, 4.466, 15.403], [7.268, 10.348, 20.132], [0.837, 1.374, 21.83], [5.888, 1.472, 19.625], [0.558, 10.062, 23.914], [10.386, 1.488, 23.561], [8.02, 8.525, 18.388], [0.77, 8.278, 21.784], [4.346, 5.893, 16.643], [10.153, 4.826, 23.428], [9.568, 4.166, 19.525], [0.799, 4.936, 21.743], [2.904, 8.187, 15.378], [10.414, 9.277, 18.304], [2.23, 6.515, 20.176], [3.646, 6.692, 23.798], [8.574, 4.64, 22.244], [10.762, 1.41, 16.39], [1.15, 3.151, 23.707], [9.019, 6.518, 23.889], [7.306, 10.096, 22.188], [8.266, 8.271, 15.786], [6.948, 1.142, 17.941], [5.942, 5.284, 21.764], [2.477, 6.396, 16.585], [6.114, 1.436, 21.952], [6.51, 7.99, 19.55], [4.789, 8.374, 23.309], [2.479, 3.147, 22.182], [9.558, 7.734, 17.24], [3.302, 8.401, 21.895], [2.191, 10.098, 22.264], [10.045, 1.309, 19.07], [4.841, 1.188, 23.562], [1.45, 1.378, 19.516], [5.999, 8.435, 21.53], [10.211, 8.167, 23.466], [0.959, 6.578, 23.77], [1.908, 10.067, 20.197], [3.38, 4.939, 21.954], [0.913, 10.064, 15.479], [6.367, 1.878, 24.569], [7.715, 4.777, 19.501], [8.748, 5.823, 17.277], [9.237, 3.098, 24.27], [7.515, 6.466, 22.371], [7.581, 3.808, 13.854], [8.625, 1.008, 22.84], [2.126, 3.23, 20.084], [4.909, 5.075, 23.463], [0.813, 5.006, 19.597], [2.052, 5.015, 17.984], [5.401, 8.489, 17.992], [10.508, 6.759, 18.896], [4.066, 3.152, 23.632], [1.88, 1.223, 17.599], [9.04, 4.6, 15.024], [4.194, 0.668, 19.274], [6.138, 6.904, 23.745], [3.319, 1.283, 22.04], [2.273, 6.602, 22.2], [8.634, 10.55, 18.465], [2.492, 8.058, 17.992], [6.598, 4.431, 24.249], [6.403, 3.39, 19.983], [6.215, 2.588, 16.431], [7.933, 6.65, 20.397], [1.278, 8.234, 19.495], [7.427, 2.945, 23.33], [0.37, 2.002, 14.52], [0.964, 8.567, 13.488], [5.509, 0.501, 15.739], [6.334, 4.764, 12.686], [7.735, 3.638, 17.45], [7.042, 7.004, 12.423], [4.225, 4.709, 19.007], [5.532, 0.451, 13.198], [2.289, 5.293, 14.919], [7.564, 10.182, 14.743], [0.752, 6.074, 12.438], [4.508, 5.317, 14.065], [3.735, 9.969, 17.265], [1.295, 0.574, 13.147], [9.022, 0.457, 16.52], [6.167, 6.046, 18.775], [0.651, 4.255, 13.75], [4.91, 2.885, 17.848], [10.323, 3.39, 16.847], [6.497, 6.778, 16.493]]}, "notes_on_the_results": {"known_limit": "Where our DFT code holds a lanthanide's 4f shell in the core, it uses pslibrary's PAW files with an added f projector. That projector was set by agreement with VASP, so a repeat in VASP isn't wholly independent. "}, "run_times": ["melt and quench of 2 cells with the learned potential PET-MAD, 64 runs (164 atoms): 2,078 to 4,706 s each on 4 vCPUs (AMD EPYC, Intel Xeon).", "r²SCAN relaxation in our DFT code, 128 runs (164 atoms): 149 to 1,070 s each on 16 vCPUs (AMD EPYC, Intel Xeon).", "HSE06 single point in our DFT code, 4 runs (164 atoms): 526 to 915 s each on 16 vCPUs (AMD EPYC, Intel Xeon)."]}